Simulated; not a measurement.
{"formula": "ZrFeSi2", "space_group": "Pnma", "property": "optical response and colour of a metal", "method": {"name": "r²SCAN", "program": "dft", "known_error": "In our tests on 21 metals, its reflectance near 633 nm missed the measured one by 4 percentage points in the median, but by 19 to 28 in copper, TiN and AuAl₂, and in an earlier test by 38 in VN."}, "notes": ["The spectrum is that of independent particles, without local fields or spin–orbit coupling. The free electrons' damping isn't calculated, but taken as 0.1 eV. The transitions between bands are smeared by 0.1 eV, and their lifetimes, which would smooth peaks and dips, are left out.", "A reflectance is a flat surface's at normal incidence, and the colour is that of its mirror reflection in daylight. They and ε are means over polarisations. The film is free-standing and has that mean ε, and the sunlight is AM1.5G. The sphere is far smaller than the wavelength, and a value for a range is a mean over photon energy.", "The lowest plasmon is taken as the first energy at which ε₁ rises through zero with an ε₂ under 2, or under 5 if that zero is sharp. The strongest peak of energy loss can lie far higher. Over 8 eV ε₁ often grazes zero, so the plasmon can be many eV wide, and another zero could have counted. Its energy hasn't been tested against measurement.", "The remaining notes are on the crystal's structure and ground state.", "r²SCAN puts the magnetic metals Cr, Fe and Co too low in energy beside many of their compounds, so one that has been made can seem unstable, most of all where that element is among its competing phases."], "caution": "The crystal's structure or ground state is in some doubt; see the notes after the results.", "values": {"unscreened_plasma_energy_of_free_electrons_eV": 1.88, "least_unscreened_plasma_energy_over_polarisations_eV": 0.97, "polarisation_of_plasmon_and_onset": "along b", "lowest_plasmon_eV": 19.76, "interband_onset_eV": null, "reflectance_percent": {"450 nm": 51, "550 nm": 55, "633 nm": 57, "650 nm": 57}, "permittivity_at_633_nm": {"ε1": 12, "ε2": 30}, "interband_ε2": {"0.5 eV": 22, "0.75 eV": 18, "1 eV": 19, "1.25 eV": 19, "1.5 eV": 24, "2 eV": 29, "3 eV": 17, "5 eV": 15}, "colour_CIELAB": {"L*": 79, "a*": 1, "b*": 4, "C*": 4}, "sunlight_absorbed_by_an_opaque_piece_percent": 47, "daylight_through_a_10_nm_film_percent": 17, "width_of_hyperbolic_range_eV": 0.0, "absorption_of_a_small_sphere_in_water_um2_per_um3": {"400 to 700 nm": 10, "700 to 1350 nm": 2.5}, "mean_interband_ε2_from_800_to_2500_nm": 20}, "structure": {"cell": {"a": 6.172, "b": 3.916, "c": 9.396}, "sites": [["Zr", "4c", 0.228, 0.25, 0.1789], ["Fe", "4c", 0.0864, 0.25, 0.9032], ["Si", "4c", 0.2602, 0.25, 0.4691], ["Si", "4c", 0.453, 0.25, 0.8411]], "relaxed_in": "r²SCAN", "starting_structure": "a calculated one from the Alexandria database"}, "ground_state": {"method": "r²SCAN", "program": "dft", "energy_above_hull_meV_per_atom": 85, "magnetic_order": "none"}, "notes_on_the_results": {"notes": ["The free electrons' plasma energy is 1.88 eV (2.0 along a, 2.4 along b and 1.0 along c). The plasmon is given for light polarised along b, where the crystal conducts best. That polarisation's ε₁ first rises through zero at 0.37 eV, but with an ε₂ of 51 that is too damped to count as a plasmon. The lowest zero that is sharp, or has little loss, is the plasmon at 19.76 eV.", "Up to 8 eV, the mean ε₂ of the transitions between bands has a local peak of 32 at 1.8 eV. For light polarised along b, the ε₂ of the transitions between bands is already over 1 at 0.3 eV, the lowest energy that is looked at, so no onset is given. A clear window, in which it stays under 1 just above the plasmon, is looked for only where the plasmon lies under 5 eV.", "At 633 nm, depending on the polarisation, it reflects 59% along a, 57% along b and 54% along c, a contrast of 4 points by the unrounded values.", "The absorption of a small sphere of it in water has no strong, clear peak between 0.5 and 5 eV, but rises to 33 μm² per μm³ by 5 eV. The sphere's plasmon needs ε₁ near −3.5 and a small ε₂.", "From 5.78 eV to 6.23 eV, ε₁ is negative for one polarisation and positive for another, and that is the widest of several such stretches. But to count as hyperbolic it has to be larger in size than ε₂ in both, and no such range is 0.05 eV wide. Within that stretch it comes nearest at 6.08 eV, where ε is −2.2 + 10i along a, 1.3 + 12i along b and −3.3 + 10i along c.", "The remaining notes are on the crystal's structure and ground state.", "Another structure of this formula, one from the Materials Project in space group Cmce, lies 53 meV per atom below the crystal."]}, "run_times": {"this_property": ["r²SCAN single point with independent-particle optics (16 atoms, 288 k-points, 144-point k-mesh for the optics, 184 bands, k·p interpolation between the k-points): 58 s on 16 vCPUs (Intel Xeon)."]}}